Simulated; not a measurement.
{"formula": "C17H15IN2O", "space_group": "C2", "property": "relaxed structure and formation energy", "method": {"name": "r²SCAN+rVV10", "program": "dft", "known_error": "On molecular and organic crystals with hydrogen in our tests, none with a Hubbard U, it put 14 formation energies 0.1 eV per atom below their measured enthalpies, and made volumes 5% too small, on average. Its competing phases and elements may have used any of our builds. Put on one zero, their energies agreed within 0.13 meV per atom in nine of ten, but about one magnetic run in fifty ended in another state."}, "notes": ["The values with spin–orbit coupling rest on a further run, with no atom moved. All the others leave it out.", "The hull is built from a list of measured and predicted phases of these elements, in the same method. Most of those were relaxed by a learned potential and then loosely by DFT, which in a few left the potential's cell as it was.", "The formation energy leaves out zero-point energy, which matters with so much hydrogen.", "The cohesive energy is relative to free atoms, and not to free molecules.", "An organic compound can lie far above the hull and still keep, since its bonds change only over high barriers.", "The groups are judged by their atoms' distances, and leave out bonds to metals.", "A label such as C1 counts that element's sites, in the structure's order.", "The formation energy is relative to graphite, H₂ molecules, O₂ molecules, N₂ molecules and solid I₂.", "Our list of phases has no other structure of this formula, so none was compared.", "In a crystal of molecules, the gap in r²SCAN+rVV10 was typically 35 to 45% narrower than by G₀W₀ in our tests."], "values": {"formation_energy_eV_per_atom": -0.065, "energy_above_hull_meV_per_atom": 203, "cohesive_energy_eV_per_atom": 5.06, "band_gap_eV": 3.14, "gap_is_direct": true, "least_direct_gap_eV": 3.14, "density_g_per_cm3": 1.76, "volume_Å3_per_atom": 10.21, "magnetic_order": "none", "formation_energy_with_spin_orbit_eV_per_atom": -0.064, "band_gap_with_spin_orbit_eV": 3.09, "least_direct_gap_with_spin_orbit_eV": 3.09, "covalent_groups_of_non_metals_per_formula_unit": {"C17H15IN2O": 1}, "dimensions_of_bonding": 0, "is_polar": true, "nearest_neighbours_Å": {"C–H": 1.08, "C–O": 1.22, "C–N": 1.3, "C–C": 1.38, "C–I": 2.1}, "neighbours": {"C1": "1 O at 1.22 Å, 1 N at 1.40 Å and 1 C at 1.45 Å", "C2 and C12": "2 H at 1.09 to 1.10 Å (104 to 106° apart) and 2 C at 1.50 to 1.52 Å (C–C–C 111 to 115°)", "C3": "3 C (1 at 1.40, 1 at 1.41 and 1 at 1.45 Å)", "C4, C9, C11, C13, C14, C15, C16 and C17": "1 H at 1.08 Å and 2 C at 1.38 to 1.40 Å (C–C–C 119 to 121°)", "C5": "2 N at 1.30 and 1.39 Å and 1 C at 1.50 Å", "C6 and C8": "2 C at 1.39 to 1.41 Å and 1 N at 1.38 to 1.44 Å", "C7": "3 H (2 at 1.09 and 1 at 1.10 Å) and 1 C at 1.52 Å", "C10": "2 C at 1.38 and 1.40 Å (121° apart) and 1 I at 2.10 Å", "H1, H2, H3, H4, H5, H6, H7, H8, H9, H10, H11, H12, H13, H14 and H15": "1 C at 1.08 to 1.10 Å", "O": "1 C at 1.22 Å", "N1": "3 C (1 at 1.39, 1 at 1.40 and 1 at 1.44 Å)", "N2": "2 C at 1.30 and 1.38 Å (118° apart)", "I": "1 C at 2.10 Å"}, "lowest_mixture_of_other_formulas": [{"formula": "C", "share_of_atoms": 0.431}, {"formula": "CH4", "space_group": "I-43m", "share_of_atoms": 0.208, "formation_energy_eV_per_atom": -0.258, "structure_is_from": "the Materials Project"}, {"formula": "NH3·H2O", "space_group": "Pbca", "share_of_atoms": 0.194, "formation_energy_eV_per_atom": -0.675}, {"formula": "NH4I", "space_group": "P4/nmm", "share_of_atoms": 0.167, "formation_energy_eV_per_atom": -0.499, "structure_is_from": "the Materials Project"}], "energy_above_that_mixture_meV_per_atom": 203}, "structure": {"cell": {"a": 23.339, "b": 5.365, "c": 15.84, "beta": 132.14}, "sites": [["C", "4c", 0.021, 0.0046, 0.2141], ["C", "4c", 0.0515, 0.5829, 0.6841], ["C", "4c", 0.0515, 0.1252, 0.879], ["C", "4c", 0.0528, 0.3081, 0.9432], ["C", "4c", 0.0544, 0.778, 0.7547], ["C", "4c", 0.0873, 0.749, 0.3828], ["C", "4c", 0.1203, 0.3024, 0.6509], ["C", "4c", 0.1192, 0.0579, 0.9022], ["C", "4c", 0.1208, 0.8786, 0.4824], ["C", "4c", 0.1217, 0.4249, 0.0302], ["C", "4c", 0.1217, 0.5375, 0.3834], ["C", "4c", 0.1296, 0.5, 0.7281], ["C", "4c", 0.1884, 0.18, 0.9914], ["C", "4c", 0.1897, 0.3616, 0.0544], ["C", "4c", 0.1899, 0.7938, 0.5848], ["C", "4c", 0.1902, 0.4514, 0.4867], ["C", "4c", 0.2244, 0.5797, 0.5869], ["H", "4c", -0.0007, 0.3536, 0.9223], ["H", "4c", 0.0158, 0.6534, 0.5968], ["H", "4c", 0.0192, 0.4223, 0.6768], ["H", "4c", 0.0917, 0.1355, 0.6474], ["H", "4c", 0.0859, 0.3736, 0.5642], ["H", "4c", 0.0933, 0.046, 0.4789], ["H", "4c", 0.0961, 0.4418, 0.3048], ["H", "4c", 0.1607, 0.6605, 0.7336], ["H", "4c", 0.1646, 0.4282, 0.8147], ["H", "4c", 0.1764, 0.2477, 0.6811], ["H", "4c", 0.2176, 0.8966, 0.6627], ["H", "4c", 0.2172, 0.2857, 0.4881], ["H", "4c", 0.2209, 0.0167, 0.3338], ["H", "4c", 0.2412, 0.1325, 0.0105], ["H", "4c", 0.2438, 0.4544, 0.1222], ["O", "4c", 0.083, 0.0415, 0.2404], ["N", "4c", 0.0156, 0.8414, 0.2777], ["N", "4c", 0.1196, 0.8779, 0.8407], ["I", "4c", 0.1242, 0.6956, 0.1283]], "relaxed_in": "r²SCAN+rVV10", "before_relaxation": {"source": "a measured one from the Crystallography Open Database", "space_group": "C2", "cell": {"a": 23.696, "b": 5.533, "c": 15.971, "beta": 132.33}, "sites": [["C", "4c", 0.0211, 0, 0.214], ["C", "4c", 0.0494, 0.585, 0.6855], ["C", "4c", 0.0517, 0.1151, 0.8811], ["C", "4c", 0.0534, 0.2928, 0.945], ["C", "4c", 0.0531, 0.7774, 0.7565], ["C", "4c", 0.0876, 0.7552, 0.3826], ["C", "4c", 0.1147, 0.3064, 0.6547], ["C", "4c", 0.1173, 0.0449, 0.9037], ["C", "4c", 0.1204, 0.8855, 0.4789], ["C", "4c", 0.122, 0.4009, 0.0319], ["C", "4c", 0.1222, 0.552, 0.3862], ["C", "4c", 0.1231, 0.5068, 0.7268], ["C", "4c", 0.1865, 0.1626, 0.9936], ["C", "4c", 0.1882, 0.3381, 0.0554], ["C", "4c", 0.1893, 0.8089, 0.5819], ["C", "4c", 0.191, 0.4779, 0.4907], ["C", "4c", 0.2228, 0.606, 0.5855], ["H", "4c", 0.0082, 0.338, 0.9287], ["H", "4c", 0.0187, 0.6478, 0.6075], ["H", "4c", 0.0224, 0.4423, 0.6813], ["H", "4c", 0.0841, 0.1753, 0.648], ["H", "4c", 0.0893, 0.3694, 0.5792], ["H", "4c", 0.0963, 0.0274, 0.4752], ["H", "4c", 0.0998, 0.4636, 0.3192], ["H", "4c", 0.1493, 0.646, 0.7268], ["H", "4c", 0.1551, 0.4493, 0.8059], ["H", "4c", 0.1653, 0.2448, 0.6901], ["H", "4c", 0.2125, 0.898, 0.6491], ["H", "4c", 0.2157, 0.3366, 0.4952], ["H", "4c", 0.2305, 0.0527, 0.3439], ["H", "4c", 0.2323, 0.1191, 0.0112], ["H", "4c", 0.2348, 0.4176, 0.1147], ["O", "4c", 0.082, 0.041, 0.2401], ["N", "4c", 0.0164, 0.8424, 0.2769], ["N", "4c", 0.117, 0.8706, 0.842], ["I", "4c", 0.1251, 0.6722, 0.1275]]}}, "measured": ["Measured at an unlisted temperature: a = 23.696 Å, b = 5.533 Å, c = 15.971 Å and β = 132.33° (El-Azab et al., Zeitschrift für Kristallographie - New Crystal Structures, 2020; COD 8105149). The relaxed volume is 5.0% smaller. In the measured cell, the relaxed fractional coordinates put every atom but H within 0.19 Å of its measured place, and every H within 0.38 Å. A measured place of H is often rough, above all where it was found with X-rays, which hardly see H and put it too near the atom that it is bonded to."], "notes_on_the_results": {"notes": ["DFT reaches this structure both by itself and after a learned potential has taken the relaxation's first steps. No distortion of lower symmetry was looked for, except any that an order of spins or orbitals brings, so the crystal may be unstable against one.", "The strongest bonds, judged by their lengths, form separate C₁₇H₁₅ON₂I groups, and the shortest contact between those is H–H at 2.22 Å. Between atoms other than H it is O–I at 3.13 Å.", "No moments survive from a start with parallel spins.", "The band gap is direct, at the zone-boundary point k = (1, 0, 0). The valence bands are as high at the zone-boundary point k = (1, 0, −0.5), to within 0.01 eV. Here k is in the reciprocal axes of the conventional cell."]}, "run_times": {"relaxation_and_ground_state": ["The learned potential PET-MAD, first guess at the structure, which DFT may not use (72 atoms): 48 s on 4 vCPUs (AMD EPYC).", "r²SCAN+rVV10 single point, 3 runs (72 atoms): from 17 s (16 k-points) to 40 s (12 k-points, spin-polarised) on 16 vCPUs (Intel Xeon), summing to 93 s.", "r²SCAN+rVV10 relaxation, 4 runs (72 atoms): from 26 s (16 k-points, 6 steps) to 1.8 min (12 k-points, 13 steps) on 16 vCPUs, summing to 4.4 min.", "r²SCAN+rVV10 single point with band energies, 2 runs (72 atoms, 12 k-points): 57 s (bands at 25 k-points) and 81 s (bands at 61 k-points) on 16 vCPUs (Intel Xeon).", "r²SCAN+rVV10+SOC single point with band energies (72 atoms, 16 k-points, bands at 12 k-points): 59 s on 16 vCPUs (Intel Xeon).", "Together these used 2.5 vCPU-hours."]}}